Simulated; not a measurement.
{"formula": "PdC10N2H10Cl2", "space_group": "P-1", "property": "spin–orbit splittings at the band edges", "method": {"name": "r²SCAN with spin–orbit coupling", "program": "dft", "known_error": "In our tests on 11 semiconductors with no atom heavier than tellurium, r²SCAN's split-off energies were typically 5% under the measured ones (in Carrier and Wei, arXiv:cond-mat/0403409), while its gaps are usually too narrow, and its spin splittings have had only one test against measurement (Sakano et al., arXiv:1205.3005)."}, "notes": ["The bands, and so the gap, were made self-consistent with spin–orbit coupling, with no atom moved.", "The crystal has an inversion, which with time reversal keeps every level twofold, so no band's spins are split.", "Coordinates of k are in the reciprocal axes of the conventional cell.", "The remaining notes are on the crystal's structure and ground state.", "In a crystal of molecules, the gap in r²SCAN+rVV10 was typically 35 to 45% narrower than by G₀W₀ in our tests."], "structure": {"cell": {"a": 5.39, "b": 6.747, "c": 7.57, "alpha": 81.91, "beta": 85.27, "gamma": 91.52}, "sites": [["N", "2i", 0.2462, 0.8575, 0.8508], ["H", "2i", 0.0555, 0.9221, 0.6263], ["H", "2i", 0.2241, 0.3872, 0.1124], ["H", "2i", 0.2696, 0.3945, 0.4383], ["H", "2i", 0.3564, 0.7613, 0.4298], ["H", "2i", 0.457, 0.7784, 0.0643], ["Pd", "1a", 0, 0, 0], ["C", "2i", 0.2179, 0.8512, 0.677], ["C", "2i", 0.3795, 0.3197, 0.1768], ["C", "2i", 0.3875, 0.7616, 0.5694], ["C", "2i", 0.4069, 0.3251, 0.3566], ["C", "2i", 0.4435, 0.7726, 0.9233], ["Cl", "2i", 0.0512, 0.2823, 0.7852]], "relaxed_in": "r²SCAN+rVV10", "starting_structure": "a measured one from the Crystallography Open Database"}, "values": {"r²SCAN_gap_without_the_coupling_eV": 2.73, "r²SCAN_gap_with_the_coupling_eV": 2.67, "valence_top_at": "zone-boundary point k = (0, 0.5, 0.5)", "conduction_bottom_at": "near k = (0.08, 0.37, 0.33)", "valence_spin_splitting_meV": 0, "valence_spin_splitting_coefficient_α_eV_Å": 0, "conduction_spin_splitting_meV": 0, "conduction_spin_splitting_coefficient_α_eV_Å": 0}, "ground_state": {"method": "r²SCAN+rVV10", "program": "dft", "energy_above_hull_meV_per_atom": 235, "magnetic_order": "none"}, "notes_on_the_results": {"notes": ["Without the coupling, neither edge is a threefold level that lies clear of the other bands, so no split-off energy is given."]}, "run_times": {"this_property": ["r²SCAN single point (25 atoms, 36 k-points): 13 s on 4 vCPUs (Intel Xeon).", "r²SCAN single point (25 atoms, 150 k-points): 11 s on 16 vCPUs (AMD EPYC).", "r²SCAN single point with band energies, 3 runs (25 atoms, 36 k-points): from 5 s (bands at 15 k-points) to 10 s (bands at 62 k-points) on 16 vCPUs (AMD EPYC), summing to 23 s.", "r²SCAN+SOC single point with band energies (25 atoms, 36 k-points, with a search for the band edges over many further k-points): 12 s on 16 vCPUs (AMD EPYC).", "Together these used 13 vCPU-minutes."]}}